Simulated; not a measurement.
{"formula": "C5H9NO3S", "space_group": "P-1", "property": "orbital make-up of the electronic states", "method": {"name": "r²SCAN+rVV10, with Löwdin's projections of the states", "program": "our DFT code", "known_error": "In our tests on 61 crystals, our DFT code and VASP agreed within 0.05 eV on a centre and 1 point on a share nine times in ten, but another choice of orbitals often changes a share by 10 to 60% of itself, and typically moves a centre by 0.1 eV, or by 0.3 for an early metal's d and 0.7 for a metal's p."}, "notes": ["Our DFT code projects the states on free atoms' orbitals, made orthogonal by Löwdin's method, and our own script averages over energy, so counts and shares are approximate.", "A shell's centre is the mean energy of the middle 80% of its filled states, over all its element's atoms, and its marks are the means around their 10% and 90% points. Its count includes its share of the bonds, so a formally empty shell has one too.", "Energies are from the valence-band top, and states are counted down to −12 eV. A shell may have gaps between its marks, so its centre is a mean and needn't be a level. Weight in a distant band can pull a mark far out, and the centre too.", "The shares of the highest filled and the lowest empty state are means over any states that are degenerate with them. Those within 0.3 eV can differ, since a flatter band nearby can outweigh that state.", "The rest of the states lies in shells that aren't named, such as most elements' outer s, or in no orbital, as between the atoms.", "The remaining notes are on the crystal's structure and ground state.", "In a crystal of molecules, the gap in r²SCAN+rVV10 was typically 35 to 45% narrower than by G₀W₀ in our tests."], "caution": "Some of these results are doubtful; see the notes after them.", "values": {"filled_shells": {"C 2p": {"electrons_per_atom": 2.7, "centre_eV": -5.22, "lower_mark_eV": -8.8, "upper_mark_eV": -2.6}, "H 1s": {"electrons_per_atom": 0.6, "centre_eV": -5.38, "lower_mark_eV": -10.3, "upper_mark_eV": -2.6}, "O 2p": {"electrons_per_atom": 4.4, "centre_eV": -4.51, "lower_mark_eV": -8.5, "upper_mark_eV": -1.5}, "N 2p": {"electrons_per_atom": 3.2, "centre_eV": -4.72, "lower_mark_eV": -8.4, "upper_mark_eV": -0.8}, "S 3p": {"electrons_per_atom": 3.9, "centre_eV": -2.67, "lower_mark_eV": -6.9, "upper_mark_eV": -0.1}}, "shares_within_0.3_eV_of_the_valence_band_top_percent": {"S 3p": 62, "N 2p": 16, "O 2p": 13, "H 1s": 4, "C 2p": 4, "the rest": 2}, "shares_within_0.3_eV_of_the_conduction_band_bottom_percent": {"C 2p": 35, "N 2p": 29, "O 2p": 24, "S 3p": 5, "H 1s": 1, "the rest": 5}, "shares_of_the_highest_filled_state_percent": {"S 3p": 64, "N 2p": 16, "O 2p": 11, "H 1s": 4, "C 2p": 4, "the rest": 1}, "shares_of_the_lowest_empty_state_percent": {"C 2p": 34, "N 2p": 30, "O 2p": 25, "S 3p": 4, "H 1s": 1, "the rest": 5}}, "structure": {"cell": {"a": 5.146, "b": 7.613, "c": 9.454, "alpha": 90.3, "beta": 103.07, "gamma": 99.71}, "sites": [["C", "2i", 0.0046, 0.2834, 0.3867], ["C", "2i", 0.0992, 0.7803, 0.9526], ["C", "2i", 0.2652, 0.8205, 0.69], ["C", "2i", 0.316, 0.3211, 0.77], ["C", "2i", 0.3191, 0.348, 0.613], ["H", "2i", 0.0425, 0.1355, 0.0992], ["H", "2i", 0, 0.3584, 0.0582], ["H", "2i", 0.1786, 0.8241, 0.0666], ["H", "2i", 0.1408, 0.3663, 0.7954], ["H", "2i", 0.2855, 0.9478, 0.409], ["H", "2i", 0.3121, 0.1813, 0.7963], ["H", "2i", 0.3246, 0.487, 0.5851], ["H", "2i", 0.4902, 0.3032, 0.5826], ["H", "2i", 0.4986, 0.401, 0.8375], ["O", "2i", 0.0711, 0.2426, 0.5258], ["O", "2i", 0.1389, 0.3947, 0.3295], ["O", "2i", 0.3423, 0.0093, 0.3261], ["N", "2i", 0.4042, 0.9035, 0.6057], ["S", "2i", 0.3946, 0.8137, 0.8761]], "relaxed_in": "r²SCAN+rVV10", "starting_structure": "a measured one from the Crystallography Open Database"}, "ground_state": {"method": "r²SCAN+rVV10", "program": "our DFT code", "energy_above_hull_meV_per_atom": 286, "magnetic_order": "none"}, "notes_on_the_results": {"notes": ["What a shell has below the lowest energy that is counted, as in the 2s bands of N, O and F, is left out, so its count can be short. That limit may run through a band here, so the marks and centres of H 1s may depend on it.", "The remaining notes are on the crystal's structure and ground state.", "The crystal's relaxation moved far from the starting structure.", "Its volume ends 10% smaller and its cell's b ends 8% shorter than in the measured structure from which it began. The calculation leaves out thermal and zero-point expansion.", "Another structure of this formula, a measured one (COD 7210398) in space group P1, made of separate C₅H₉O₃NS molecules whose atoms are bonded differently, lies 152 meV per atom below the crystal."]}, "run_times": {"this_property": ["Our DFT code, r²SCAN+rVV10 single point with density of states (38 atoms, 60 k-points, 528-point k-mesh for the density of states): 67 s on 16 vCPUs (AMD EPYC)."]}}